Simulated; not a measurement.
{"formula": "La2GaAl3", "space_group": "Fmmm", "property": "relaxed structure and formation energy", "method": {"name": "r²SCAN", "program": "dft", "known_error": "On alloys and other crystals with few anions or none in our tests, it missed measured formation enthalpies by 0.05 eV per atom and volumes by 1.5% on average. Its competing phases and elements may have used any of our builds. Put on one zero, their energies agreed within 0.13 meV per atom in nine of ten, but about one magnetic run in fifty ended in another state."}, "notes": ["A learned potential took the relaxation's first steps, and DFT finished it. No distortion of lower symmetry was looked for, except any that an order of spins or orbitals brings, so the crystal may be unstable against one.", "The hull is built from a list of measured and predicted phases of these elements, in the same method. Most of those were relaxed by a learned potential and then loosely by DFT, which in a few left the potential's cell as it was.", "The states at the Fermi level are averaged over about 0.1 eV.", "A label such as La1 counts that element's sites, in the structure's order.", "The formation energy is relative to double hcp La, α-Ga and fcc Al.", "Our list of phases has no other structure of this formula, so none was compared."], "structure": {"cell": {"a": 8.823, "b": 8.995, "c": 15.268}, "sites": [["La", "8f", 0.25, 0.25, 0.25], ["La", "8h", 0, 0.2484, 0], ["Ga", "8i", 0, 0, 0.1669], ["Al", "8i", 0, 0, 0.3317], ["Al", "16n", 0.2481, 0, 0.0843]], "relaxed_in": "r²SCAN", "before_relaxation": {"source": "a calculated one from the Alexandria database", "space_group": "Fmmm", "cell": {"a": 8.847, "b": 8.856, "c": 15.361}, "sites": [["La", "8f", 0.25, 0.25, 0.25], ["La", "8h", 0, 0.2485, 0], ["Ga", "8i", 0, 0, 0.1672], ["Al", "8i", 0, 0, 0.3323], ["Al", "16n", 0.2484, 0, 0.0839]]}}, "values": {"formation_energy_eV_per_atom": -0.6, "energy_above_hull_meV_per_atom": 16, "cohesive_energy_eV_per_atom": 4.18, "band_gap_eV": 0.0, "states_at_fermi_level_per_eV_per_atom": 0.52, "unenhanced_sommerfeld_coefficient_mJ_per_K2_per_mol_of_atoms": 1.23, "density_g_per_cm3": 4.7, "volume_Å3_per_atom": 25.24, "magnetic_order": "none", "dimensions_of_bonding": 3, "is_polar": false, "nearest_neighbours_Å": {"Ga–Al": 2.52, "La–Al": 3.38}, "neighbours": {"La1": "8 Al at 3.39 Å and 4 Ga at 3.40 Å", "La2": "10 Al (4 at 3.38 and 6 at 3.42 Å) and 2 Ga at 3.39 Å", "Ga": "3 Al (1 at 2.52 and 2 at 2.53 Å) and 6 La (2 at 3.39 and 4 at 3.40 Å)", "Al1": "1 Ga at 2.52 Å, 2 Al at 2.57 Å and 6 La (4 at 3.39 and 2 at 3.42 Å)", "Al2": "1 Ga at 2.53 Å, 2 Al at 2.57 Å and 6 La (2 at 3.38, 2 at 3.39 and 2 at 3.42 Å)"}, "lowest_mixture_of_other_formulas": [{"formula": "LaAl2", "space_group": "Fd-3m", "share_of_atoms": 0.5, "formation_energy_eV_per_atom": -0.541, "structure_is_from": "the Materials Project"}, {"formula": "LaGaAl", "space_group": "P-6m2", "share_of_atoms": 0.5, "formation_energy_eV_per_atom": -0.691, "structure_is_by_analogy": true}], "energy_above_that_mixture_meV_per_atom": 16}, "notes_on_the_results": {"notes": ["The relaxed crystal is itself among the listed phases, one from Alexandria.", "No lower state came from starting with parallel or opposed spins."]}, "run_times": {"relaxation_and_ground_state": ["The learned potential PET-MAD, first guess at the structure, which DFT may not use (12 atoms): 14 s on 4 vCPUs (AMD EPYC).", "r²SCAN single point, 6 runs (12 atoms): from 13 s (128 k-points, light settings) to 28 s (128 k-points, spin-polarised, light settings) on 4 vCPUs, summing to 2.0 min.", "r²SCAN single point, 5 runs: from 7 s (12 atoms, 288 k-points) to 26 s (12 atoms, 128 k-points, spin-polarised, light settings) on 16 vCPUs, summing to 78 s.", "r²SCAN relaxation (12 atoms, 147 k-points, 6 steps): 7 s on 16 vCPUs (AMD EPYC).", "r²SCAN single point with band energies (12 atoms, 147 k-points, bands at 137 k-points): 15 s on 16 vCPUs (Intel Xeon).", "Together these used 36 vCPU-minutes."]}}